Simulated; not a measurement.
{"material": "amorphous SiO₂/largely crystalline HfO₂ with an oxide layer of 50% Ba and 50% Tl", "family": "dipole layers between amorphous silica and largely crystalline hafnia", "design": {"dopant": "Tl", "codopant": "Ba", "share": 50}, "added_cations_1e14_per_cm2": {"Ba": 3.63, "Tl": 3.63}, "method": "Learned potentials made this structure. NEP89 quenched the two films, and PET-MAD relaxed them, and then, with every mass set to 25 u, melted the middle of the stack at 5000 K, held it at 3200 K for 4.5 ps, cooled it to 1400 K in 9 ps and then to 100 K, and relaxed it. r²SCAN at 500 eV (PAW, Γ point, dipole correction) then relaxed it for up to 12 steps, towards 0.12 eV/Å. Atoms tagged 0 stayed where the potentials put them, and those tagged 2 moved as one body. The undoped stacks' and crystalline oxides' values were calculated beforehand in the DFT code, with the same PAW files. A threshold shift is the vacuum step of a blank, which is the same stack with a layer of HfO₂, less this stack's.", "check_against_measurements": "This method missed its check: for six elements, differences between mean shifts were 0.32 V off, where 0.25 was allowed and predicting no change gives 0.44. That supports a large change's direction, and not its size. The other quantities are unchecked. No measured shift was compared for Ba. No measured shift was compared for Tl.", "limits": "There is no silicon channel, gate metal or fixed charge, and the layer was put at the interface by hand. The potentials have no explicit long-range electrostatics. PET-MAD's energies favour large dipoles more than r²SCAN's do, so it probably exaggerates differences between layers. The slab's free faces can set its gap. The melt's height is fixed by an assumed volume for each oxide, which the added thickness mostly repeats.", "note": "This is one small glass. Its step scatters from glass to glass by 0.6 to 1.2 V, depending on the layer, so only the mean of many is a prediction. A state's shares are as the DFT code divides it among the atoms, and another division would give other shares.", "zero_of_the_shifts": "The blank only adds HfO₂ to HfO₂, which should shift nothing, yet its vacuum step lies 0.26 ± 0.05 V from that of the stack with no layer, for an unknown cause. So the zero of these shifts is unsure by about that much, and those from the blank were mostly more negative than the measured ones.", "threshold_shift_of_all_cells_V": {"mean": -1.198, "standard_error": 0.087, "cells": 123, "mean_from_the_stack_with_no_layer": -0.944}, "r2SCAN": {"vacuum_step_hafnia_less_silica_eV": 0.657, "slab_gap_eV": 3.107, "highest_filled_state_shares": {"O": 0.64, "Si": 0.01, "Hf": 0.02, "Ba": 0.01, "Tl": 0.32}, "lowest_empty_state_shares": {"O": 0.67, "Si": 0.25, "Hf": 0.0, "Ba": 0.01, "Tl": 0.06}, "threshold_shift_V": -2.052, "largest_force_left_eV_per_angstrom": 0.099, "dopants": {"Ba": {"effective_coordination_number": 6.04, "oxygen_bond_angstrom": 2.752, "share_of_its_oxygens_on_Si": 0.52, "share_of_its_oxygens_on_Hf": 0.52}, "Tl": {"effective_coordination_number": 3.62, "oxygen_bond_angstrom": 2.635, "share_of_its_oxygens_on_Si": 0.54, "share_of_its_oxygens_on_Hf": 0.46}}, "Si_O_Si_bridges": 43, "oxygens_on_one_Si": 9, "O_O_bonds": 0}, "structure_from_the_learned_potentials": {"cell_angstrom": [10.5, 10.5, 29.0], "elements": "O O Si O Si O O O O O Si Si O O O O O O O Si O O Si O O O O O Si O O O O Si O Si O Si O O Si O O O Si O O O Si O Si Si Si Si Si O O O O O O O O O Si Si Si Si O Si O Si O O O Hf O O O O O O O Hf Hf O O O O O Hf Hf O O O O O O Hf Hf O O Hf O Hf O O Hf Hf O Hf Hf O O Hf O Hf O O Hf O O O O O O Hf O Hf O O Hf O O O Hf O Hf Hf O O Hf Hf O Ba Ba Tl O O Tl Ba O Tl O Tl O Ba O", "tags": "11101100100001111100010011001010101110101001101101000000001100000111111121221212111222211121221111211111122112211222122221212222112211121122211211111111111111", "positions_angstrom": [[2.228, 3.97, 12.091], [10.234, 4.693, 9.305], [1.234, 0.837, 9.005], [2.556, 7.418, 8.485], [1.084, 4.839, 12.985], [6.246, 0.249, 11.98], [2.048, 0.667, 7.658], [3.734, 3.728, 5.724], [1.434, 9.696, 9.639], [0.396, 8.59, 7.44], [4.088, 7.032, 8.135], [5.14, 9.681, 6.606], [4.251, 5.845, 7.047], [5.179, 8.087, 11.933], [3.947, 10.072, 10.827], [6.364, 2.928, 11.938], [0.267, 7.317, 9.734], [0.397, 5.614, 11.711], [7.866, 5.01, 7.335], [4.957, 4.532, 6.409], [5.914, 10.472, 7.807], [8.338, 10.396, 8.896], [1.022, 4.642, 8.298], [4.654, 8.32, 7.345], [8.238, 1.704, 10.681], [6.336, 9.091, 9.988], [7.579, 8.41, 7.636], [7.849, 2.363, 8.075], [9.817, 8.945, 16.696], [9.134, 9.117, 5.564], [0.392, 9.242, 15.532], [1.551, 3.405, 7.386], [8.544, 6.177, 10.916], [1.189, 8.236, 8.788], [8.192, 1.615, 13.324], [9.996, 5.972, 10.389], [5.86, 5.513, 11.638], [7.139, 3.821, 8.155], [3.369, 6.166, 11.356], [9.204, 5.132, 5.192], [2.952, 4.672, 10.815], [6.347, 9.361, 5.53], [3.873, 10.435, 5.932], [2.25, 4.836, 9.364], [5.441, 9.549, 11.239], [7.524, 7.031, 5.449], [4.301, 3.788, 10.5], [1.688, 10.211, 12.405], [2.306, 0.413, 6.074], [2.09, 1.377, 10.268], [7.704, 5.474, 5.787], [7.001, 9.549, 8.63], [0.225, 5.644, 5.58], [2.143, 3.384, 5.844], [7.676, 8.526, 6.011], [5.615, 3.677, 7.626], [6.231, 4.824, 5.38], [2.024, 1.841, 5.341], [4.957, 6.793, 9.48], [10.284, 1.486, 8.927], [0.423, 7.21, 5.124], [0.58, 5.734, 7.174], [1.295, 9.807, 5.409], [1.266, 4.502, 5.015], [0.193, 8.676, 5.849], [4.876, 6.71, 11.117], [5.843, 4.053, 10.883], [8.656, 1.437, 9.152], [9.978, 7.447, 17.443], [7.311, 1.544, 12.035], [6.933, 4.135, 9.718], [2.394, 10.446, 11.049], [9.279, 6.909, 22.15], [4.384, 6.702, 16.601], [7.53, 9.662, 23.924], [5.782, 8.373, 23.544], [4.084, 0.469, 20.357], [2.284, 4.389, 21.96], [2.608, 5.245, 18.199], [4.033, 1.979, 23.982], [9.263, 4.988, 18.367], [6.373, 5.077, 14.98], [5.774, 4.607, 17.808], [9.286, 3.13, 23.548], [0.531, 0.545, 22.449], [5.787, 4.381, 21.963], [0.535, 1.979, 23.977], [5.802, 6.993, 19.024], [0.592, 0.435, 20.303], [6.949, 3.041, 19.744], [9.28, 8.374, 23.542], [9.208, 10.04, 19.835], [4.027, 9.663, 23.918], [7.531, 7.222, 23.97], [2.31, 0.611, 18.27], [3.058, 0.692, 15.135], [3.966, 5.677, 20.335], [5.845, 10.038, 18.427], [7.531, 5.79, 22.444], [5.494, 1.489, 19.327], [7.338, 0.229, 20.382], [3.971, 8.404, 20.062], [6.001, 8.854, 19.933], [0.75, 3.192, 19.478], [2.306, 9.571, 19.701], [4.028, 7.224, 23.97], [4.031, 4.419, 23.916], [2.448, 4.21, 19.885], [0.472, 1.52, 18.403], [0.527, 9.665, 23.914], [4.03, 5.792, 22.444], [4.848, 4.842, 16.123], [7.697, 5.504, 20.349], [7.535, 1.977, 23.985], [4.032, 0.545, 22.456], [0.533, 4.42, 23.911], [3.742, 6.947, 18.534], [5.785, 9.632, 21.965], [2.282, 6.912, 22.146], [5.786, 3.128, 23.55], [2.284, 1.66, 22.162], [0.334, 8.491, 19.905], [5.781, 6.906, 22.153], [8.14, 8.285, 19.584], [2.279, 9.635, 21.96], [9.284, 4.384, 21.96], [2.284, 3.131, 23.546], [5.784, 1.656, 22.168], [3.083, 1.786, 16.672], [0.994, 2.308, 16.646], [9.282, 1.66, 22.164], [7.533, 0.542, 22.457], [0.566, 5.687, 20.359], [8.31, 8.962, 16.113], [4.188, 3.179, 19.741], [2.28, 8.376, 23.539], [2.411, 8.332, 18.086], [5.818, 4.778, 19.77], [0.53, 5.794, 22.438], [7.536, 4.418, 23.918], [9.275, 9.635, 21.963], [8.954, 3.708, 19.823], [9.738, 6.9, 19.438], [0.532, 7.224, 23.966], [7.326, 6.774, 16.949], [0.848, 5.015, 16.381], [2.866, 8.67, 15.411], [9.105, 1.77, 19.102], [9.934, 10.148, 17.86], [6.43, 0.051, 15.926], [0.174, 1.164, 14.236], [3.391, 3.544, 15.657], [0.185, 8.03, 13.259], [4.92, 1.815, 17.465], [3.931, 2.134, 13.415], [0.089, 3.807, 13.717], [8.138, 4.776, 13.128], [1.567, 5.956, 14.02]]}, "structure_after_r2SCAN": {"cell_angstrom": [10.5, 10.5, 29.0], "elements": "O O Si O Si O O O O O Si Si O O O O O O O Si O O Si O O O O O Si O O O O Si O Si O Si O O Si O O O Si O O O Si O Si Si Si Si Si O O O O O O O O O Si Si Si Si O Si O Si O O O Hf O O O O O O O Hf Hf O O O O O Hf Hf O O O O O O Hf Hf O O Hf O Hf O O Hf Hf O Hf Hf O O Hf O Hf O O Hf O O O O O O Hf O Hf O O Hf O O O Hf O Hf Hf O O Hf Hf O Ba Ba Tl O O Tl Ba O Tl O Tl O Ba O", "tags": "11101100100001111100010011001010101110101001101101000000001100000111111121221212111222211121221111211111122112211222122221212222112211121122211211111111111111", "positions_angstrom": [[2.167, 4.018, 11.954], [10.259, 4.669, 9.317], [1.244, 0.812, 9.015], [2.556, 7.418, 8.485], [1.091, 4.836, 12.943], [6.293, 0.232, 11.994], [2.048, 0.667, 7.658], [3.734, 3.728, 5.724], [1.425, 9.695, 9.638], [0.396, 8.59, 7.44], [4.088, 7.032, 8.135], [5.14, 9.681, 6.606], [4.251, 5.845, 7.047], [5.213, 8.083, 11.926], [3.972, 10.077, 10.84], [6.331, 2.893, 11.913], [0.306, 7.294, 9.738], [0.205, 5.584, 11.765], [7.866, 5.01, 7.335], [4.957, 4.532, 6.409], [5.914, 10.472, 7.807], [8.342, 10.4, 8.861], [1.022, 4.642, 8.298], [4.654, 8.32, 7.345], [8.228, 1.696, 10.663], [6.34, 9.107, 9.986], [7.579, 8.41, 7.636], [7.849, 2.363, 8.075], [10.526, 9.034, 16.602], [9.134, 9.117, 5.564], [1.153, 9.32, 15.475], [1.551, 3.405, 7.386], [8.467, 6.234, 10.713], [1.189, 8.236, 8.788], [8.236, 1.691, 13.288], [9.954, 5.988, 10.36], [5.866, 5.5, 11.644], [7.139, 3.821, 8.155], [3.386, 6.192, 11.316], [9.204, 5.132, 5.192], [2.974, 4.707, 10.752], [6.347, 9.361, 5.53], [3.873, 10.435, 5.932], [2.284, 4.887, 9.299], [5.467, 9.552, 11.255], [7.524, 7.031, 5.449], [4.314, 3.817, 10.439], [1.712, 10.32, 12.434], [2.306, 0.413, 6.074], [2.135, 1.386, 10.233], [7.704, 5.474, 5.787], [7.001, 9.549, 8.63], [0.225, 5.644, 5.58], [2.143, 3.384, 5.844], [7.676, 8.526, 6.011], [5.615, 3.677, 7.626], [6.231, 4.824, 5.38], [2.024, 1.841, 5.341], [4.981, 6.797, 9.464], [10.296, 1.475, 8.934], [0.423, 7.21, 5.124], [0.58, 5.734, 7.174], [1.295, 9.807, 5.409], [1.266, 4.502, 5.015], [0.193, 8.676, 5.849], [4.907, 6.709, 11.108], [5.845, 4.051, 10.88], [8.665, 1.433, 9.146], [10.589, 7.558, 17.36], [7.323, 1.546, 12.029], [6.937, 4.121, 9.717], [2.441, 10.51, 11.088], [10.014, 7.064, 22.038], [5.095, 6.78, 16.489], [8.264, 9.817, 23.811], [6.517, 8.528, 23.431], [4.907, 0.615, 20.254], [3.019, 4.544, 21.848], [3.451, 5.266, 18.017], [4.768, 2.134, 23.87], [9.951, 5.09, 18.227], [6.866, 5.103, 14.956], [6.543, 4.766, 17.754], [10.02, 3.286, 23.436], [1.266, 0.7, 22.337], [6.522, 4.536, 21.851], [1.27, 2.134, 23.865], [6.509, 7.182, 18.903], [1.304, 0.564, 20.185], [7.725, 3.24, 19.674], [10.015, 8.529, 23.43], [9.901, 10.173, 19.73], [4.762, 9.819, 23.806], [8.266, 7.377, 23.858], [3.043, 0.683, 18.196], [4.132, 0.552, 15.159], [4.682, 5.839, 20.21], [6.561, 10.229, 18.281], [8.266, 5.945, 22.331], [6.267, 1.68, 19.264], [8.039, 0.424, 20.256], [4.659, 8.56, 19.928], [6.67, 9.06, 19.816], [1.561, 3.332, 19.243], [2.945, 9.626, 19.592], [4.763, 7.379, 23.857], [4.766, 4.574, 23.803], [3.242, 4.317, 19.774], [1.202, 1.609, 18.29], [1.262, 9.82, 23.802], [4.764, 5.948, 22.331], [5.42, 4.836, 16.176], [8.483, 5.726, 20.223], [8.27, 2.132, 23.872], [4.767, 0.7, 22.343], [1.268, 4.575, 23.799], [4.452, 7.072, 18.409], [6.52, 9.787, 21.853], [3.017, 7.067, 22.033], [6.52, 3.283, 23.438], [3.019, 1.815, 22.049], [0.984, 8.611, 19.796], [6.516, 7.061, 22.041], [8.8, 8.464, 19.493], [3.014, 9.79, 21.848], [10.018, 4.54, 21.848], [3.019, 3.286, 23.434], [6.519, 1.812, 22.056], [3.808, 1.764, 16.575], [1.674, 2.235, 16.452], [10.017, 1.815, 22.052], [8.268, 0.698, 22.344], [1.236, 5.805, 20.224], [9.098, 9.111, 15.84], [4.978, 3.335, 19.7], [3.015, 8.531, 23.427], [3.05, 8.382, 17.991], [6.593, 4.987, 19.689], [1.265, 5.95, 22.326], [8.271, 4.573, 23.806], [10.01, 9.79, 21.851], [9.717, 3.844, 19.718], [10.349, 7.004, 19.36], [1.267, 7.379, 23.853], [7.909, 6.964, 16.752], [1.432, 4.98, 16.386], [3.491, 8.601, 15.12], [9.85, 1.926, 18.977], [10.608, 10.261, 17.735], [6.921, 0.244, 15.877], [0.167, 1.15, 14.376], [3.982, 3.541, 15.529], [0.296, 8.091, 13.439], [5.606, 2.063, 17.385], [3.924, 2.18, 13.371], [0.212, 3.75, 13.74], [8.298, 4.664, 13.019], [1.642, 5.961, 13.933]]}, "run_times": ["melt and quench of 2 cells with the learned potential PET-MAD, 64 runs (158 atoms): 1,939 to 5,186 s each on 4 vCPUs (AMD EPYC, Intel Xeon).", "r²SCAN relaxation, 123 runs (158 atoms): 122 to 1,612 s each on 16 vCPUs (AMD EPYC, Intel Xeon).", "HSE06 single point, 4 runs (158 atoms): 371 to 1,193 s each on 16 vCPUs (AMD EPYC, Intel Xeon)."]}